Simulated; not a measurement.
{"formula": "V5S4", "space_group": "I4/m", "property": "lattice thermal conductivity", "of": {"temperature_K": 300}, "method": {"name": "harmonic phonons by finite displacements in r²SCAN", "program": "Our DFT code for the forces and phonopy 4.13 for the interpolation, with our own scripts for the force constants and sums", "known_error": "In our tests of r²SCAN, 11 of 136 crystals with a measured structure had an imaginary mode, and in 7 crystals whose lowest mode was at 20i to 73i cm⁻¹, VASP's lay within 9 cm⁻¹ of it."}, "notes": ["The electrons are smeared by 0.15 eV, which weakens any anomaly that comes from the Fermi surface.", "The k-points can move a metal's low modes far: in our tests a denser mesh raised one by half in one metal, and made a large imaginary one real in another.", "The spectrum is that of this magnetic state, and weak moments that the real metal lacks could hide an instability.", "Wavevectors q are in the reciprocal axes of the conventional cell.", "The remaining notes are on the crystal's structure and ground state.", "r²SCAN can give a metal moments that are too large, or that the real one lacks, and can choose the wrong order."], "values": {"conductivity_W_per_m_K": null}, "structure": {"cell": {"a": 9.061, "c": 3.248}, "sites": [["V", "2a", 0, 0, 0], ["V", "8h", 0.3017, 0.3798, 0], ["S", "8h", 0.0641, 0.2697, 0]], "relaxed_in": "r²SCAN", "starting_structure": "a measured one from the Crystallography Open Database"}, "ground_state": {"method": "r²SCAN", "program": "our DFT code", "energy_above_hull_meV_per_atom": 96, "magnetic_order": "antiferromagnetic"}, "notes_on_the_results": {"notes": ["No conductivity was calculated, since the Boltzmann equation needs every phonon to be real.", "There are imaginary modes at 1 of the 11 wavevectors that were calculated. The lowest calculated mode is 43i cm⁻¹ at q = (0, 0, 1/4). It has 86% of its kinetic energy on V and 14% on S, and moves the atoms mostly along c. V moves furthest. So in r²SCAN the crystal would distort at 0 K, but that functional can invent such a mode in a magnetic metal. In our test it gave a stable ferromagnet (hcp Co) a mode of about 250i cm⁻¹ in two codes, where PBEsol has a real one at 266 cm⁻¹."]}, "run_times": {"this_property": ["Our DFT code, r²SCAN single point, 88 runs (spin-polarised): from 23 s (18 atoms, 384 k-points) to 2.2 h (72 atoms, 64 k-points) on 16 vCPUs, summing to 47 h.", "Our DFT code, r²SCAN single point, 4 runs (72 atoms, 96 k-points, spin-polarised): 21 to 29 min each on 32 vCPUs (AMD EPYC), summing to 97 min.", "phonopy, phonon spectrum and thermal properties from given force constants (9 atoms): 3 s on 4 vCPUs (AMD EPYC).", "phonopy, phonon density of states from given force constants (9 atoms): 2 s on 4 vCPUs (AMD EPYC).", "Together these used 805 vCPU-hours."]}}